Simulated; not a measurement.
{"title": "CH₃* → CH₃(g), at a surface In atom on InSb(110)", "sort": "desorption of a radical", "process": "epitaxy on InSb from the vapour, or its doping, pretreatment or contamination", "equation": "CH₃* → CH₃(g)", "surface": "InSb(110): unreconstructed, and the face of cleavage rather than the usual one of growth. It is clean but for the reacting site. The site is two bonded surface atoms (In and Sb), of which the first bears CH₃ and the second nothing. The step takes place at the first of those two atoms. In the equation, * marks a group on the surface.", "series": [{"series": "desorption of a radical, as the crystal changes (reaction: CH₃* → CH₃(g); face: (110); cover of the other sites: none; other atom's group: nothing)", "what_changes": "the crystal", "here": "InSb, at a surface In atom"}, {"series": "desorption of a radical, as the reaction changes (crystal: InSb; face: (110); cover of the other sites: none; other atom's group: nothing; at a surface In atom)", "what_changes": "the reaction", "here": "CH₃* → CH₃(g)"}], "method": {"slab": "The slab has 5 atomic layers, and was built at the bulk's r²SCAN+rVV10 lattice constants. Its lowest layer is held, as is the underside's ending of H. The top's reconstruction and cover were chosen, and weren't tested against others. For this record DFT relaxed all but the 24 held atoms of the slab's 76 (In₃₀Sb₃₀CH₁₅), in a periodic cell of 13.83 by 13.04 Å at 90° (1.80 nm²) that is 25 Å high.", "dft": "Plane-wave PAW DFT in our DFT code, with a cutoff of 510 eV (around which the plane waves fade out), a 2×2 mesh of k-points shifted from Γ by 0.5 and 0.5 of a step, Gaussian smearing of 0.02 eV and a dipole correction. Each gas is one molecule in a box, at the same cutoff. Structures were converged on r²SCAN+rVV10's own forces, to 0.03 eV/Å unless a doubt says otherwise, by our optimiser, in which a learned potential only chooses the next point. Each energy is then a single point with a search for lower electronic states, magnetic ones included. The values in HSE06-D3(BJ), rev-vdW-DF2, RPBE and ωB97M-V are such single points on r²SCAN+rVV10's structures, and not those methods' own minima or saddles. RPBE has no dispersion term, so can put a state that dispersion binds, as it does a large adsorbed molecule, far too high.", "search": "Where a state's sites or forms were searched, that was done with the potential PET-MAD (PET-MAD-S 1.6, learned from r²SCAN without spin), with D3(BJ) added. DFT relaxed the lowest few, and its lowest is given, passing over any that were seen to have split or swapped atoms. A lower form may exist."}, "known_errors": ["Too few measurements were found to check this sort of step. Against the measured barrier to methyl's desorption from GaAs(001), whose face and coverage needn't be ours, r²SCAN+rVV10 was 0.37 eV too low (19% of its size). On the same structures the error was 0.26 eV (13%) in HSE06-D3(BJ), 0.36 eV (18%) in rev-vdW-DF2, 0.74 eV (38%) in RPBE.", "On our structures, mostly of non-metals, VASP's single points repeated 133 of r²SCAN+rVV10's barriers to 0.008 eV on average (1% of their mean size), and 159 reaction energies to 0.012 eV (1%). A finer k-mesh moved such values by under 0.01 eV on average (under 1%), and by 0.17 eV at most.", "Energies are electronic ones, extrapolated to no smearing, with no zero-point, thermal or entropy terms and no spin–orbit coupling. They hold for this slab and coverage, and the slab's size wasn't varied for this case."], "values": [{"quantity": "desorption energy", "definition": "The energy that it takes to break the In–C bond and carry the radical to the gas, with the surface relaxed before and after. No path between the two was calculated.", "eV": {"r²SCAN+rVV10": 1.17, "HSE06-D3(BJ)": 1.27, "rev-vdW-DF2": 1.26, "RPBE": 0.93}, "agreement": "The slab's 3 methods with dispersion agree on the sign, and span 0.10 eV, or 9% of r²SCAN+rVV10's value. RPBE, without dispersion, has the same sign as r²SCAN+rVV10."}], "states": {"about": "All of these are r²SCAN+rVV10's, unless a key names another method. An atom's number is its place in the cell, and a bonded neighbour is any atom within about 1.3 times the sum of the covalent radii, which at a saddle can be a mere contact. Atoms' moments are Hirshfeld's. A slab's gap and edges are those of the whole thin slab at its k-points, surface states and underside included, so they aren't the material's own. Those points omit Γ, so they can overstate even the slab's gap, and serve only to compare states. Where a molecule has no bound empty level, its LUMO is a state of its box. The dipole is the whole cell's, and is positive where its positive end is on top.", "each": [{"state": "the surface before", "formula": "In₃₀Sb₃₀CH₁₅", "forms_relaxed_by_dft": 2, "bonded_neighbours_Å": {"In8": "C73 2.17, Sb4 2.82, Sb20 2.86, Sb5 2.96", "C73": "H76 1.09, H75 1.09, H74 1.09, In8 2.17"}, "bader_charges_e": {"In8": 0.74, "C73": -0.37}, "moments_muB": {"cell": 1.0, "Sb5": 0.65}, "gap_eV": {"r²SCAN+rVV10": 0.54, "HSE06-D3(BJ)": 0.83}, "band_edges_from_the_vacuum_eV": {"r²SCAN+rVV10": {"highest_filled": -5.0, "lowest_empty": -4.46}, "HSE06-D3(BJ)": {"highest_filled": -5.13, "lowest_empty": -4.3}}, "dipole_e_Å": 0.25, "positions_Å": "Sb4 2.27 4.51 16.97; Sb5 6.79 4.96 16.50; In8 4.27 6.48 16.79; Sb20 4.62 7.96 14.38; C73 4.56 7.75 18.54; H74 3.71 8.43 18.63; H75 4.62 7.12 19.43; H76 5.47 8.33 18.43"}, {"state": "the surface after", "formula": "In₃₀Sb₃₀H₁₂", "forms_relaxed_by_dft": 2, "bonded_neighbours_Å": {"In8": "Sb20 2.80, Sb5 2.81, Sb4 2.81"}, "bader_charges_e": {"In8": 0.47}, "gap_eV": {"r²SCAN+rVV10": 1.45, "HSE06-D3(BJ)": 1.76}, "band_edges_from_the_vacuum_eV": {"r²SCAN+rVV10": {"highest_filled": -5.04, "lowest_empty": -3.59}, "HSE06-D3(BJ)": {"highest_filled": -5.16, "lowest_empty": -3.4}}, "dipole_e_Å": 0.25, "positions_Å": "Sb4 2.31 4.54 16.92; Sb5 6.92 4.54 16.92; In8 4.62 5.92 16.10; Sb20 4.61 8.07 14.31"}, {"state": "CH₃ in the gas", "formula": "CH₃", "bonded_neighbours_Å": {"C1": "H4 1.08, H3 1.08, H2 1.08"}, "bader_charges_e": {"C1": -0.1}, "moments_muB": {"molecule": 1.0, "C1": 0.82}, "homo_lumo_gap_eV": {"r²SCAN+rVV10": 3.84, "HSE06-D3(BJ)": 4.4}}]}, "run_times": ["relaxations with the learned potential PET-MAD and D3(BJ), 2 runs (72 to 76 atoms): 26 to 65 s each on 8 vCPUs (AMD EPYC, Intel Xeon).", "r²SCAN+rVV10 relaxation in our DFT code, with the learned potential PET-MAD choosing the steps, 4 runs (72 to 76 atoms): 187 to 676 s each on 16 vCPUs (AMD EPYC, Intel Xeon).", "r²SCAN+rVV10 single point in our DFT code, with a search for lower electronic states, 4 runs (72 to 76 atoms): 147 to 243 s each on 16 vCPUs (AMD EPYC, AMD EPYC 9755).", "rev-vdW-DF2 single point in our DFT code, with a search for lower electronic states, 2 runs (72 to 76 atoms): 103 to 176 s each on 16 vCPUs (AMD EPYC, Intel Xeon).", "RPBE single point in our DFT code, with a search for lower electronic states, 2 runs (72 to 76 atoms): 106 to 127 s each on 16 vCPUs (AMD EPYC, Intel Xeon 6975P-C).", "HSE06-D3(BJ) single point in our DFT code, with a search for lower electronic states, 2 runs (72 to 76 atoms): 26 to 27 s each on one H100.", "ωB97M-V single point in our DFT code, with a search for lower electronic states (72 atoms): 75 s on one H100.", "r²SCAN+rVV10 relaxation of a molecule in our DFT code, with the learned potential PET-MAD choosing the steps (4 atoms): 38 s on 8 vCPUs (AMD EPYC).", "r²SCAN+rVV10 single point of a molecule in our DFT code, with a search for lower electronic states (4 atoms): 19 s on 8 vCPUs (AMD EPYC).", "rev-vdW-DF2 single point of a molecule in our DFT code, with a search for lower electronic states (4 atoms): 12 s on 8 vCPUs (AMD EPYC).", "RPBE single point of a molecule in our DFT code, with a search for lower electronic states (4 atoms): 8 s on 8 vCPUs (AMD EPYC).", "HSE06-D3(BJ) single point of a molecule in our DFT code, with a search for lower electronic states (4 atoms): 12 s on 8 vCPUs (AMD EPYC).", "ωB97M-V single point of a molecule in our DFT code, with a search for lower electronic states (4 atoms): 27 s on 8 vCPUs (AMD EPYC)."]}